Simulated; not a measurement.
{"series": "Ni(dmap)2* → Ni(dmap)* + dmap* (dmap is 1-dimethylamino-2-propoxide, C5H12NO) on NiSi(111)", "what_changes": "the layer that covers the face", "about": "These values are gathered from the members' own records, and the series may have further members that aren't given here. A pair of members is compared in the methods that have both. The methods disagree on it if two put it in opposite orders, each by more than any stated margin, and it's otherwise too close to tell if one is within that margin. Signs are counted likewise. A percentage is null where the mean size is within the margin. Agreement between methods doesn't show that they're right.", "quantities": [{"quantity": "the top above the free molecule, in eV", "methods_and_checks": ["Plane-wave PAW DFT. rev-vdW-DF2 made the structures and vibrations, from starts that learned potentials proposed, and r²SCAN+rVV10, optB88-vdW and RPBE are single points on those structures. optB88-vdW is close kin to rev-vdW-DF2, so their agreement shows little. RPBE has no dispersion, so it binds large fragments too weakly, to the slab and to each other. A star marks what is adsorbed. Energies are electronic, with no zero-point energy unless they say so. PET-MAD ran with D3 dispersion. A covered cell keeps its whole layer, and no barrier to getting through that is counted. Against 15 barriers of small molecules on Ru, Rh, Ir and NiAl, derived from measurements (three are those of functionals that match molecular beams, one of them RPBE), the mean absolute error was 0.41 eV (46% of the mean size) in rev-vdW-DF2, 0.50 (55%) in r²SCAN+rVV10, 0.35 (39%) in optB88-vdW and 0.16 (18%) in RPBE. On average rev-vdW-DF2 put the 7 from the gas 0.56 eV (77%) too low, the 5 splittings on the surface 0.29 eV (31%) too low and the 3 recombinations 0.28 eV (22%) too high. In rev-vdW-DF2, 29 differences between them of over 0.2 eV (0.87 on average) were 58% off, and 86% had the right sign. So rev-vdW-DF2 missed our pass mark (0.2 eV and 25%, with differences under 50% off and 85% right in sign). RPBE met it. Trends between faces are barely tested. No measured case had a halogen, a precursor or a large ligand, or was on Mo or a silicide. That check is of clean faces. Among spectators only two values were checked, water's binding among O on Ru and CO's barrier to burning among O on Rh (with 0.44 of a layer, against the measured 0.5), and the mean absolute error was 0.18 eV (20% of the mean size) in rev-vdW-DF2, 0.33 (37%) in r²SCAN+rVV10, 0.18 (21%) in optB88-vdW and 0.27 (30%) in RPBE. These are too few for a pass."], "members": [{"member": "none", "rev-vdW-DF2": -4.44, "r²SCAN+rVV10": -4.68, "optB88-vdW": -4.63, "RPBE": -2.55}, {"member": "dmap*, 2 in the cell, or 1.3 a nm² (dmap is 1-dimethylamino-2-propoxide, C5H12NO)", "note": "The Ni–O distance is already 2.23 Å in the minimum before this saddle, which is past what counts as a bond. Its own record lists doubts.", "rev-vdW-DF2": -3.85, "r²SCAN+rVV10": -3.97, "optB88-vdW": -4.27, "RPBE": -1.65}, {"member": "H*, 4 in the cell, or 2.6 a nm²", "note": "Its own record lists doubts.", "rev-vdW-DF2": -3.64, "r²SCAN+rVV10": -3.79, "optB88-vdW": -3.85, "RPBE": -1.73}, {"member": "N(CH3)2*, 4 in the cell, or 2.6 a nm²", "note": "Its own record lists doubts. ", "rev-vdW-DF2": -2.38, "r²SCAN+rVV10": -2.54, "optB88-vdW": -2.78, "RPBE": 0.58}, {"member": "CH3*, 6 in the cell, or 3.9 a nm²", "note": "The Ni–O distance is already 2.22 Å in the minimum before this saddle, as such a bond is stretched in the reactant too. Its own record lists doubts.", "rev-vdW-DF2": -2.26, "r²SCAN+rVV10": -2.33, "optB88-vdW": -2.55, "RPBE": 0.14}, {"member": "I*, 6 in the cell, or 3.9 a nm²", "note": "Its own record lists doubts.", "rev-vdW-DF2": -3.43, "r²SCAN+rVV10": -3.59, "optB88-vdW": -3.71, "RPBE": -0.76}, {"member": "Ni*, 12 in the cell, or 7.8 a nm²", "note": "The reactants are still whole on both sides of this saddle, so it only changes how they're bound. Its own record lists doubts.", "rev-vdW-DF2": -2.88, "r²SCAN+rVV10": -3.35, "optB88-vdW": -3.08, "RPBE": -0.62}, {"member": "Si*, 20 in the cell, or 13.0 a nm²", "note": "Its own record lists doubts.", "r²SCAN+rVV10": -1.71, "optB88-vdW": -1.92, "RPBE": 0.1}]}]}